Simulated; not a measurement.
{"formula": "RbKPuCl6", "space_group": "Cc", "property": "relaxed structure and formation energy", "method": {"name": "r²SCAN+U (U = 1 eV on Pu)", "program": "dft", "known_error": "On 18 oxides and halides of Np and Pu in our tests, each left out of the fit of its elements' energies, it missed measured formation enthalpies by 0.04 eV per atom on average, but, partly against estimated enthalpies, it put some halides 0.05 to 0.27 too low."}, "notes": ["A learned potential took the relaxation's first steps, and DFT finished it. No distortion of lower symmetry was looked for, except any that an order of spins or orbitals brings, so the crystal may be unstable against one.", "The values with spin–orbit coupling rest on a further run, with no atom moved and the spins started along c. All the others leave it out.", "The hull is built from a list of measured and predicted phases of these elements, in the same method. Most of those were relaxed by a learned potential and then loosely by DFT, which in a few left the potential's cell as it was.", "The energies of the metals with a U, and of O₂, F₂ and Cl₂, each have a shift that is fitted to measured formation enthalpies.", "The density takes Pu's mass number as 244.", "A label such as Cl1 counts that element's sites, in the structure's order.", "The formation energy is relative to bcc Rb, bcc K, Pu's fitted energy and Cl₂'s fitted energy.", "Our list of phases has no other structure of this formula, so none was compared.", "The moments on plutonium are the spins alone, without the orbital moment, which opposes the spin and is usually as large or larger. The real moments on plutonium, and their order, may be quite different, or they may vanish.", "Plutonium has no stable isotope, so this crystal is radioactive.", "The formation energy isn't corrected for spin–orbit coupling.", "In our tests on NpO₂ and PuO₂, the gap in r²SCAN+U was 0.9 to 1.4 eV too narrow (against the measured gaps in McCleskey et al., J. Appl. Phys. 113, 013515, 2013).", "r²SCAN+U can choose the wrong magnetic order, or give one to a crystal that really has none."], "caution": "Some of these results are doubtful; see the notes after them.", "structure": {"cell": {"a": 7.4, "b": 12.985, "c": 11.573, "beta": 90.22}, "sites": [["Rb", "4a", 0, 0.0106, 0], ["K", "4a", 0.002, 0.3258, 0.26], ["Pu", "4a", 0.0019, 0.3437, 0.863], ["Cl", "4a", 0.062, 0.1685, 0.7596], ["Cl", "4a", 0.2115, 0.109, 0.2449], ["Cl", "4a", 0.2188, 0.4571, 0.7393], ["Cl", "4a", 0.2701, 0.2918, 0.9968], ["Cl", "4a", 0.2959, 0.2585, 0.5043], ["Cl", "4a", 0.4484, 0.0135, 0.9768]], "relaxed_in": "r²SCAN+U (U = 1 eV on Pu)", "before_relaxation": {"source": "a calculated one from the Alexandria database", "space_group": "P-31c", "cell": {"a": 7.744, "c": 13.206}, "sites": [["Rb", "2b", 0, 0, 0], ["K", "2c", "1/3", "2/3", 0.25], ["Pu", "2d", "2/3", "1/3", 0.25], ["Cl", "12i", 0.0546, 0.3928, 0.637]]}}, "values": {"formation_energy_eV_per_atom": -2.19, "energy_above_hull_meV_per_atom": 5, "band_gap_eV": 1.65, "gap_is_direct": false, "least_direct_gap_eV": 1.69, "density_g_per_cm3": 3.47, "volume_Å3_per_atom": 30.89, "magnetic_order": "ferromagnetic", "kind_of_order_is_decided_in_this_method": false, "net_moment_μB_per_formula_unit": 4.0, "band_gap_with_spin_orbit_eV": 1.59, "dimensions_of_bonding": 3, "is_polar": true, "nearest_neighbours_Å": {"Pu–Cl": 2.6, "K–Cl": 3.22, "Rb–Cl": 3.31}, "neighbours": {"Rb": "12 Cl at 3.31 to 4.16 Å [distorted RbCl₁₂ cuboctahedron]", "K": "8 Cl at 3.22 to 3.67 Å [2 more Cl at 4.10 to 4.15 Å]", "Pu": "6 Cl (3 at 2.60, 2 at 2.61 and 1 at 2.62 Å) [PuCl₆ octahedron, angles 84 to 98°]", "Cl1, Cl2 and Cl3": "1 Pu at 2.61 to 2.62 Å, 1 K at 3.22 to 3.26 Å and 2 Rb at 3.48 to 3.83 Å", "Cl4 and Cl5": "1 Pu at 2.60 Å, 1 Rb at 3.31 to 3.36 Å and 2 K at 3.50 to 3.67 Å", "Cl6": "1 Pu at 2.60 Å, 1 K at 3.29 Å and 2 Rb at 3.33 and 4.09 Å"}, "lowest_mixture_of_other_formulas": [{"formula": "K2PuCl6", "space_group": "P2_1/c", "share_of_atoms": 0.5, "formation_energy_eV_per_atom": -2.185, "structure_is_from": "Alexandria"}, {"formula": "Rb2PuCl6", "space_group": "P6_3mc", "share_of_atoms": 0.5, "formation_energy_eV_per_atom": -2.204, "structure_is_from": "the Materials Project"}], "energy_above_that_mixture_meV_per_atom": 5}, "notes_on_the_results": {"notes": ["The crystal's relaxation moved far from the starting structure.", "The crystal's relaxation began in space group P-31c with 18 atoms in the primitive cell, and didn't keep that symmetry.", "The magnetic order is undecided, since the lowest states are too close to rank with confidence. The spins lie 7.1 Å or more apart and hardly couple, so they would be paramagnetic at all but the lowest temperatures.", "Occupations of the f shells' natural orbitals, out of 1 for each spin, with U = 1 eV on Pu: Pu, majority 0.99 × 4, 0.20, 0.18, 0.08 and minority 0.13, 0.11, 0.09, 0.04 × 2, 0.03, 0.00. These 5f orbitals are found without spin–orbit coupling, which would mix them, so the real states are combinations of them.", "The electrons with a U may settle in several states, and this is the lowest that a search found in this cell. The orbitals with a U have less symmetry than the starting structure, and the atoms were free to follow. An order of f orbitals can distort a crystal far more here than it really does.", "The band gap is indirect, from Γ to the zone-boundary point k = (0, 1, 0). Both edges of the gap belong to the majority spin. The least direct gap within one spin lies at Γ. Here k is in the reciprocal axes of the conventional cell."]}, "run_times": {"relaxation_and_ground_state": ["The learned potential PET-OMat, first guess at the structure, which DFT may not use (18 atoms): 7 s on 4 vCPUs (Intel Xeon).", "r²SCAN+U single point, 10 runs (18 atoms, spin-polarised): from 78 s (12 k-points, light settings) to 9.8 min (18 k-points, light settings) on 4 vCPUs (Intel Xeon), summing to 60 min.", "r²SCAN+U single point, 17 runs (spin-polarised): from 16 s (18 atoms, 48 k-points, light settings) to 13 min (18 atoms, 75 k-points) on 16 vCPUs, summing to 57 min.", "r²SCAN+U search for the lowest filling of the orbitals, 3 runs (18 atoms, spin-polarised, light settings): from 2.7 min (8 k-points) to 14 min (2×2×2 k-mesh) on 4 vCPUs (Intel Xeon), summing to 23 min.", "r²SCAN+U relaxation, 4 runs (18 atoms, 18 k-points, spin-polarised): from 3.4 min (2 steps) to 11 min (19 steps) on 16 vCPUs, summing to 24 min.", "r²SCAN+U relaxation, unconverged (18 atoms, 18 k-points, spin-polarised, 30 steps): 30 min on 16 vCPUs (Intel Xeon).", "r²SCAN+U single point with band energies, 3 runs (18 atoms, spin-polarised): from 70 s (18 k-points, bands at 12 k-points) to 3.8 min (75 k-points, bands at 46 k-points) on 16 vCPUs (Intel Xeon), summing to 7.3 min.", "r²SCAN+U+SOC single point with band energies (18 atoms, 18 k-points, bands at 12 k-points): 5.4 min on 16 vCPUs (Intel Xeon).", "Together these used 39 vCPU-hours."]}}